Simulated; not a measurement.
{"formula": "Ag3ZnGaAl", "space_group": "P2_1/m", "property": "electric field gradients and quadrupole couplings", "method": {"name": "r²SCAN", "program": "dft", "known_error": "In our tests on 74 crystals, 83 quadrupole couplings of various elements lay typically 10% from the measured ones, and within 25% four times in five, though small ones can be far off."}, "notes": ["The gradients are for atoms at rest. Vzz is the tensor's principal value of largest size. A coupling is the size of eQVzz/h, for the isotope's tabulated quadrupole moment Q (Stone, IAEA, INDC(NDS)-0833, 2021). A site's number counts its element's sites in the structure's order."], "caution": "Some of these results are doubtful; see the notes after them.", "values": {"sites": {"Ag1": {"Vzz_1e21_V_per_m2": 1.72, "asymmetry": 0.26}, "Ag2": {"Vzz_1e21_V_per_m2": null}, "Ag3": {"Vzz_1e21_V_per_m2": -2.32, "asymmetry": 0.23}, "Zn": {"Vzz_1e21_V_per_m2": -3.0, "asymmetry": 0.47, "isotope": "67Zn", "quadrupole_coupling_size_MHz": 8.84, "highest_NQR_line_MHz": 2.55}, "Ga": {"Vzz_1e21_V_per_m2": -4.71, "asymmetry": 0.65, "isotope": "69Ga", "quadrupole_coupling_size_MHz": 19.5, "highest_NQR_line_MHz": 10.4}, "Al": {"Vzz_1e21_V_per_m2": -0.49, "asymmetry": 0.13, "Vzz_axis": "at 33° to its shortest bond (to Ag)", "isotope": "27Al", "quadrupole_coupling_size_MHz": 1.75, "highest_NQR_line_MHz": 0.523}}}, "structure": {"cell": {"a": 8.405, "b": 2.959, "c": 8.319, "beta": 108.71}, "sites": [["Ag", "2e", 0.1171, 0.25, 0.4392], ["Ag", "2e", 0.6309, 0.25, 0.957], ["Ag", "2e", 0.6313, 0.25, 0.3015], ["Zn", "2e", 0.6187, 0.25, 0.623], ["Ga", "2e", 0.1231, 0.25, 0.1204], ["Al", "2e", 0.1308, 0.25, 0.7912]], "relaxed_in": "r²SCAN", "starting_structure": "a calculated one from the Alexandria database"}, "ground_state": {"method": "r²SCAN", "program": "dft", "energy_above_hull_meV_per_atom": 56, "magnetic_order": "none"}, "notes_on_the_results": {"notes": ["In 10²¹ V/m², Vzz comes out as +1.77 (asymmetry 0.72) at Ag2. That isn't given as a value, since it changes much with the k-points.", "At Al, a coarser mesh of k-points changes the gradient by 7%.", "By Löwdin's projections, Al's p orbital along the axis of Vzz holds 0.91 electrons, and the two across it 0.78 each on average. These counts move charge from anions to cations, so they compare only between sites with like neighbours, and to about 0.03 electron. In our tests an imbalance of under 0.2 electron followed the gradient poorly.", "At Ag1, Ag3, Zn and Ga, a coarser mesh of k-points may change the gradient by up to a quarter, or by 0.04 × 10²¹ V/m² where it is small."]}, "run_times": {"this_property": ["r²SCAN single point with electric field gradients, 2 runs (12 atoms): 16 s (450 k-points) and 29 s (968 k-points) on 16 vCPUs (AMD EPYC).", "r²SCAN single point (12 atoms, 450 k-points): 22 s on 16 vCPUs (AMD EPYC).", "Together these used 18 vCPU-minutes."]}}